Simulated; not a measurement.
{"reaction": "[NbF₆(H₂O)]⁻ + F⁻ ⇌ [NbF₇]²⁻ + H₂O", "what": "Binding of F⁻, to give Nb(V) with 7 × fluoride, at a net charge of −2", "ligand": {"name": "fluoride", "as_a_neutral_molecule": "HF", "SMILES_without_its_movable_protons,_and_with_its_donors_numbered": "[F-:1]"}, "about": "An equilibrium in water at 25 °C and infinite dilution, of the sort that decides what wet etches, cleans and polishes dissolve and keep in solution. A complex here has one central atom, and is given in its lowest form found, with whatever number of bound waters that has. Ions and ligands are crossed to fill series, so many of these species would really precipitate, polymerise or react further, or form too slowly to be seen, and none of that is considered.", "series": ["Binding of F⁻, to give M(V) with 7 × fluoride, at a net charge of −2", "Binding of L, with a charge of −1, to give Nb(V) with 7 × L, at a net charge of −2", "Binding of F⁻, to give Nb(V) with n × fluoride, at a net charge of +5 − n"], "method": {"solvent": "There are two models of the water, both inside a continuum. The fuller one gives each solute 12 explicit outer waters, beyond any that are bound to its centre. The other has no outer waters. The continuum has no hydrogen bonds, and hydrates small or highly charged ions too weakly, so without outer waters a reaction that neutralises charge is often too favourable by many powers of ten.", "structures": "The learned potential OrbMol-v2, with a cheap continuum and corrections from DFT, searched the number of bound waters, the donors, the protons' places, the shape and the conformation. The lowest forms were then relaxed in B3LYP-D4 by PySCF, in C-PCM water with SMD's radii, with def2-SVP on H to F, def2-TZVP on heavier atoms (less the main groups' f functions), and diffuse functions on N, chalcogens and halogens. They were ranked by their free energy in ωB97M-V, the main method, less 8 kJ/mol for each bound water, which is our estimate of its gain from outer waters. The lowest was given outer waters, as were any close second and any likely form with one or two more bound waters, which may last only among outer ones. The lowest of those was then taken, by that method and the potential's vibrations, or by DFT's own where those were in doubt. It's used in every method. The model with no outer waters uses the form from which that cluster was begun, which needn't be its own lowest. Except under its clusters, a species is described below as it is with no outer waters.", "outer_waters": "The learned potential searched about 250 arrangements of the outer waters on that form, and B3LYP-D4 relaxed the whole of the likeliest cluster in which the solute keeps its protons and ligands. Its vibrations are from one-sided differences of DFT's forces, less the potential's estimate of their anharmonic error. A solute X has the chemical potential of X(H₂O)₁₂, less that of (H₂O)₁₂ at a twelfth of the liquid's concentration. One minimum so stands for the liquid's many arrangements. Bound waters may come off as it relaxes, which leaves more than 12 outer ones, and those further ones are subtracted at water's own chemical potential. The solute's conformation isn't searched again among the waters, so it may keep an inner hydrogen bond that they would really open. A free ligand, or an ion with only water's ligands, usually has the mean of two or three independent searches. Any CCSD(T) value with outer waters is ωB97M-V's, plus what CCSD(T) changes in the reaction without them, in which each proton is for this counted as H₃O⁺ less H₂O. There is none if a species has another form among the waters.", "free_energies": "All methods share the terms for nuclear motion: a rigid rotor with B3LYP-D4's unscaled harmonic vibrations, from differences of its forces, with Grimme's free-rotor entropy for modes under about 100 cm⁻¹. Small imaginary wavenumbers, which waters' nearly free turns often give, count as real. The terms include the spin's multiplicity and the symmetry number, which for a complex and its clusters is that of its donors on the nearest ideal polyhedron, halved if it's chiral and its ligand isn't. A linear complex has the whole molecule's, if that is larger. Other forms, conformers and orbital degeneracy aren't counted. Solutes are at 1 mol/L, and water is the pure liquid.", "stand_ins": "So it searched again, with a closed-shell element standing in for the centre, for the forms and outer waters of [NbF₆]⁻, and for the forms and outer waters of [NbF₇]²⁻. DFT relaxed both results with the real element, and the second was taken if it was clearly lower or a new form.", "energies": "Final energies are single points by PySCF, in the def2-TZVPD basis with density fitting, in SMD's continuum of water at 25 °C, with SMD18's radii for Br and I and at least 2 Å for each metal. Elements past Kr have def2's scalar-relativistic core potentials, and there is no other relativity, no spin–orbit coupling and no counterpoise correction. The second continuum is C-PCM, with 1.2 times the van der Waals radii (1.32 Å for H, and at least 2.4 Å for metals) and no surface tensions. The values in a vacuum are on the same structures. There most ions with two or more negative charges don't bind their last electrons, which only the basis holds in. CCSD(T) is a composite estimate of its basis limit in a vacuum, with ωB97M-V's solvation energy added: Hartree–Fock in quadruple zeta, MP2's correlation extrapolated from triple and quadruple zeta (both by PySCF), and Psi4's DLPNO-CCSD(T) less its local MP2 in triple zeta, with its normal cut-offs, but for a tight one on pairs and looser ones on triples. The bases are jun-cc-pV(n+d)Z for H, B to F and Al to Cl, cc-pwCVnZ for the d block, and aug-cc-pwCVnZ less its highest diffuse shell for the heavier p block, with core potentials from Cu on. The d block's outer cores and the heavier p block's d shells are correlated, and other cores are frozen. On 14 small reactions of ours, the local approximation was 0.014 eV (0.6% of their mean size) from canonical CCSD(T) on average, and at most 0.04 eV (3%), and bound every complex a little too weakly. The local approximation can err more for a metal's oxo ions than for other species. On seven such reactions it was within 0.04 eV of canonical CCSD(T) for four, and off by 1.0, 2.2 and 2.3 powers of ten for the rest, the last being for HMnO₄'s pKa with no outer waters, which it puts at −2.0 against the canonical −4.3 (about 50% off).", "water": "With outer waters, a water molecule's chemical potential is the step from (H₂O)₁₂ to (H₂O)₁₃, by the means of about 16 searches of each. Without them, it's that of one molecule in the continuum, at 55.34 mol/L.", "properties": "Charges, spins and Wiberg's bond orders are of ωB97M-V's orbitals in SMD, in intrinsic atomic orbitals that are built on the free atoms' Hartree–Fock orbitals. The frontier levels are that calculation's too, where the lowest empty one is often a diffuse state, and the dipole is about the centre of mass.", "tests": "Of 464 species that were searched again with twice the starts, 13 came out over 14 kJ/mol lower with outer waters, which is 2.5 powers of ten in a constant, and 13 as much higher. The largest fall was 25 kJ/mol. Of 925 searches of outer waters on ions that had several, 1 ended over 25 kJ/mol above their middle one, or the lower of two. Such a stray is left out, but wouldn't be noticed in a complex with a ligand, which nearly always has only one. In 189 reactions with no outer waters, ωB97M-V/def2-QZVPPD was 2.9 kJ/mol from the main method on average (4.2% of their free energies' mean size). In 189 reactions with no outer waters, ωB97M-V by Psi4 was 0.9 kJ/mol from the main method on average (1.3% of their free energies' mean size).", "runs": "The runs below include those on rival forms, whose warnings needn't apply to the forms that are used."}, "results": [{"model": "with 12 outer waters", "equation": "[NbF₆(H₂O)]⁻ + F⁻ ⇌ [NbF₇]²⁻ + H₂O", "known_error": "Against 553 binding constants that were measured, or follow from measured constants, ωB97M-V's values with 12 outer waters were 2.5 powers of ten off on average (50% of their mean size), with a mean error of +1.8. The other methods' average misses were: PBE0-D3(BJ) 3.3, r²SCAN-D4 2.9, CCSD(T) 2.5 (on 131). Between like-charged cases that differ only in the ion or the ligand, the 2741 changes were off by 67% of their measured mean size, and 92% of the 1754 of a power of ten or more had the right sign. Within one oxidation state, the 2708 changes were off by 67% of their measured mean size, and 92% of the 1736 of a power of ten or more had the right sign. The check of ωB97M-V, whose marks were 2 powers of ten, 50% and 85%, was missed. For the 270 with a ligand that we class, like this one, as binding by one donor, the mean error was +0.3, with a standard deviation of 1.9. For the 12 with this case's charges, the mean error was −0.8, with a standard deviation of 2.0. For the 44 with this ligand, the mean error was +0.1, with a standard deviation of 1.5. Too few have this ion to give an error for those.", "scatter": "Independent searches of one solute's outer waters scatter by about 6 kJ/mol, which here is a standard deviation of about 1.5 in the value.", "log₁₀ K of binding": {"ωB97M-V": 2.5, "PBE0-D3(BJ)": 2.3, "r²SCAN-D4": 1.9}, "agreement": "The 3 methods agree in sign, and span 0.6, or 24% of ωB97M-V's value. They share the structures and the model of the water, whose errors aren't in that spread."}, {"model": "with no outer waters", "equation": "[NbF₆]⁻ + F⁻ ⇌ [NbF₇]²⁻", "known_error": "Against 553 binding constants that were measured, or follow from measured constants, ωB97M-V's values with no outer waters were 9.3 powers of ten off on average (185% of their mean size), with a mean error of +9.3. The other methods' average misses were: PBE0-D3(BJ) 10.0, r²SCAN-D4 10.1, LC-ωPBE-D3(BJ) 10.4, CCSD(T) 9.1 (on 188). Between like-charged cases that differ only in the ion or the ligand, the 2741 changes were off by 121% of their measured mean size, and 93% of the 1754 of a power of ten or more had the right sign. Within one oxidation state, the 2708 changes were off by 120% of their measured mean size, and 93% of the 1736 of a power of ten or more had the right sign. The check of ωB97M-V, whose marks were 2 powers of ten, 50% and 85%, was missed. For the 270 with a ligand that we class, like this one, as binding by one donor, the mean error was +6.9, with a standard deviation of 5.1. For the 12 with this case's charges, the mean error was +3.5, with a standard deviation of 5.4. For the 44 with this ligand, the mean error was +14.4, with a standard deviation of 3.7. Too few have this ion to give an error for those.", "log₁₀ K of binding": {"ωB97M-V": 7.7, "PBE0-D3(BJ)": 6.6, "r²SCAN-D4": 9.0, "LC-ωPBE-D3(BJ)": 5.4, "CCSD(T)": 7.8}, "agreement": "The 5 methods agree in sign, and span 3.6, or 47% of ωB97M-V's value. They share the structures and the model of the water, whose errors aren't in that spread.", "in_another_continuum": {"ωB97M-V in C-PCM": 6.7}}], "free_energy's_parts_kJ_per_mol": {"ωB97M-V energy in a vacuum": 200.9, "ωB97M-V SMD solvation": -271.8, "B3LYP-D4 nuclear motion, with spin and symmetry": 26.9, "total with no outer waters": -43.9, "ωB97M-V change to the model with outer waters": 29.6, "total with 12 outer waters": -14.3}, "second_search": {"about": "The species were searched again, with twice the starts and other random numbers, and their outer waters once more. The record's other values are the first search's.", "equation": "[NbF₆]⁻ + F⁻ ⇌ [NbF₇]²⁻", "ωB97M-V's log₁₀ K of binding": {"with 12 outer waters": 0.8, "with no outer waters": 7.4}, "ωB97M-V_free_energy_above_the_first_search's_form_with_no_outer_waters_kJ_per_mol": {"[NbF₆]⁻": 0.2, "F⁻": 0.0, "[NbF₇]²⁻": 1.8}}, "species": [{"species": "[NbF₆]⁻", "spin": "singlet", "coordination_number": 6, "shape": "octahedral", "bonds_to_the_centre": [{"donor": "F", "B3LYP-D4_lengths_Å": [1.914, 1.914, 1.914, 1.915, 1.915, 1.915], "ωB97M-V_bond_orders": [0.71, 0.71, 0.71, 0.71, 0.71, 0.71]}], "ωB97M-V_charges_e": {"Nb": 2.18, "F, on average": -0.53}, "ωB97M-V_levels_eV": {"highest filled": -13.325, "lowest empty": -0.087}, "ωB97M-V_dipole_D": 0.01, "ωB97M-V_SMD_solvation_energy_kJ_per_mol": -189.6, "CCSD_T1_diagnostic": 0.0201, "B3LYP-D4_zero_point_energy_kJ_per_mol": 30.7, "B3LYP-D4_symmetric_stretch_of_the_bonds_to_the_centre_cm⁻¹": 655, "symmetry_number": 24, "searched": {"relaxations by the learned potential": 528, "constitutions ranked by DFT": 8, "forms that DFT began to relax": 6}, "forms_compared_with_outer_waters": {"about": "Each is from its own search, and as DFT left it. Their free energies are by ωB97M-V and the learned potential's vibrations, and are unsure by about 10 kJ/mol. ", "forms": [{"form": "[NbF₆(H₂O)]⁻", "spin": "singlet", "shape": "capped trigonal prismatic", "donors": {"F": 6, "H₂O": 1}, "free_energy_kJ_per_mol": 0}, {"form": "[NbF₆]⁻", "spin": "singlet", "shape": "octahedral", "donors": {"F": 6}, "free_energy_kJ_per_mol": 8}]}, "its_clusters_with_outer_waters": [{"its_form_in_this_cluster": {"form": "[NbF₆(H₂O)]⁻", "spin": "singlet", "shape": "capped trigonal prismatic", "donors": {"F": 6, "H₂O": 1}}, "hydrogen_bonds_given_to_the_outer_waters": 2, "hydrogen_bonds_taken_from_them": 5, "ωB97M-V_charge_on_them_e": -0.02, "B3LYP-D4_bonds_to_the_centre_Å": {"F": [1.924, 1.934, 1.954, 1.955, 1.958, 1.968], "H₂O": [2.223]}, "ωB97M-V_chemical_potential_less_that_with_no_outer_waters_kJ_per_mol": 22.5}]}, {"species": "F⁻", "spin": "singlet", "ωB97M-V_most_negative_donor's_charge_e": -1.0, "ωB97M-V_levels_eV": {"highest filled": -10.196, "lowest empty": 3.901}, "ωB97M-V_dipole_D": 0.0, "ωB97M-V_SMD_solvation_energy_kJ_per_mol": -358.7, "CCSD_T1_diagnostic": 0.0207, "B3LYP-D4_zero_point_energy_kJ_per_mol": 0.0, "symmetry_number": 1, "its_clusters_with_outer_waters": [{"hydrogen_bonds_given_to_the_outer_waters": 0, "hydrogen_bonds_taken_from_them": 5, "ωB97M-V_charge_on_them_e": -0.36, "ωB97M-V_chemical_potential_less_that_with_no_outer_waters_kJ_per_mol": -73.5}, {"hydrogen_bonds_given_to_the_outer_waters": 0, "hydrogen_bonds_taken_from_them": 4, "ωB97M-V_charge_on_them_e": -0.35, "ωB97M-V_chemical_potential_less_that_with_no_outer_waters_kJ_per_mol": -68.4}, {"hydrogen_bonds_given_to_the_outer_waters": 0, "hydrogen_bonds_taken_from_them": 4, "ωB97M-V_charge_on_them_e": -0.33, "ωB97M-V_chemical_potential_less_that_with_no_outer_waters_kJ_per_mol": -70.5}]}, {"species": "[NbF₇]²⁻", "spin": "singlet", "coordination_number": 7, "shape": "capped trigonal prismatic", "bonds_to_the_centre": [{"donor": "F", "B3LYP-D4_lengths_Å": [1.966, 1.966, 1.968, 1.97, 1.974, 1.974, 2.001], "ωB97M-V_bond_orders": [0.62, 0.62, 0.61, 0.61, 0.61, 0.61, 0.56]}], "ωB97M-V_charges_e": {"Nb": 2.18, "F, on average": -0.6}, "ωB97M-V_levels_eV": {"highest filled": -11.615, "lowest empty": 0.73}, "ωB97M-V_dipole_D": 1.3, "ωB97M-V_SMD_solvation_energy_kJ_per_mol": -820.1, "CCSD_T1_diagnostic": 0.019, "B3LYP-D4_zero_point_energy_kJ_per_mol": 36.7, "B3LYP-D4_symmetric_stretch_of_the_bonds_to_the_centre_cm⁻¹": 596, "symmetry_number": 2, "searched": {"relaxations by the learned potential": 660, "constitutions ranked by DFT": 3, "forms that DFT began to relax": 9}, "B3LYP-D4_harmonic_wavenumbers_cm⁻¹": "12i 62 219 233 275 276 289 306 307 355 359 409 428 462 510 511 520 596", "B3LYP-D4_atoms_Å": "Nb 0.000 0.000 0.000; F -0.436 0.505 1.850; F -1.875 -0.146 -0.582; F -0.537 -1.766 0.771; F 1.413 0.906 -1.038; F 0.243 -1.185 -1.550; F -0.580 1.879 -0.170; F 1.664 -0.582 0.879", "its_clusters_with_outer_waters": [{"hydrogen_bonds_given_to_the_outer_waters": 0, "hydrogen_bonds_taken_from_them": 7, "ωB97M-V_charge_on_them_e": -0.33, "B3LYP-D4_bonds_to_the_centre_Å": {"F": [1.941, 1.957, 1.959, 1.962, 1.969, 1.969, 2.047]}, "ωB97M-V_chemical_potential_less_that_with_no_outer_waters_kJ_per_mol": -18.7}], "the_first_cluster's_B3LYP-D4_atoms_Å": "Nb 0.000 0.000 0.000; F 0.186 0.145 1.943; F -1.690 0.984 -0.115; F -1.387 -1.351 0.663; F 1.521 0.232 -1.182; F -0.695 -0.727 -1.685; F 0.539 1.880 0.230; F 1.068 -1.620 0.335; O -1.063 2.167 3.460; H -0.573 1.444 3.024; H -1.114 2.862 2.759; O -2.852 3.284 -2.514; H -3.458 3.660 -3.170; H -2.802 2.317 -2.736; O -3.503 0.867 3.609; H -3.208 -0.066 3.486; H -2.659 1.381 3.615; O -1.014 3.931 1.319; H -0.494 3.273 0.819; H -1.894 3.960 0.866; O -4.140 1.385 1.017; H -3.311 1.094 0.588; H -3.993 1.211 1.984; O -4.865 -0.759 -2.295; H -5.408 -0.194 -1.697; H -4.397 -1.385 -1.694; O 3.578 -2.225 -0.672; H 3.809 -3.052 -0.223; H 2.692 -1.997 -0.327; O -2.680 0.636 -3.165; H -3.500 0.161 -2.871; H -1.964 0.206 -2.661; O -6.305 0.804 -0.503; H -5.550 1.033 0.097; H -6.593 1.650 -0.878; O -2.616 -1.708 3.050; H -1.968 -2.041 3.688; H -2.109 -1.577 2.219; O -3.493 3.943 0.101; H -3.830 3.106 0.493; H -3.300 3.708 -0.838; O -3.440 -2.497 -0.676; H -3.974 -2.878 0.037; H -2.688 -2.060 -0.219"}], "run_times": ["a search by a learned potential (OrbMol-v2, with a cheap continuum), with single points by B3LYP-D4 in C-PCM water in PySCF, 2 runs (3 to 10 atoms): 18 to 67 s each on 8 vCPUs (AMD EPYC, Intel Xeon).", "relaxation of the likeliest forms by B3LYP-D4 in C-PCM water, in PySCF, 7 runs (3 to 8 atoms): 17 to 284 s each on 4 vCPUs (AMD EPYC, Intel Xeon).", "a search by a learned potential (OrbMol-v2, with a cheap continuum), with single points and forces by B3LYP-D4 in C-PCM water in PySCF (10 atoms): 87 s on 8 vCPUs (AMD EPYC).", "relaxation of the likeliest forms by B3LYP-D4 in C-PCM water, in PySCF, 4 runs (10 atoms): 73 to 139 s each on 8 vCPUs (AMD EPYC).", "a search by a learned potential (OrbMol-v2, with a cheap continuum and a closed-shell stand-in for the centre), with single points and forces by B3LYP-D4 in C-PCM water in PySCF (10 atoms): 103 s on 8 vCPUs (AMD EPYC).", "vibrations by B3LYP-D4 in C-PCM water, in PySCF, 5 runs (3 to 8 atoms): 5 to 168 s each on 4 vCPUs (AMD EPYC, Intel Xeon).", "def2-TZVPD single points in PySCF, in four functionals in SMD water, and in ωB97M-V also in C-PCM and a vacuum, 11 runs (1 to 10 atoms): 8 to 265 s each on 4 vCPUs (AMD EPYC, Intel Xeon).", "a search for forms with more bound waters by a learned potential (OrbMol-v2, with a cheap continuum), with single points by B3LYP-D4 in C-PCM water in PySCF, 2 runs (10 atoms): 21 to 31 s each on 8 vCPUs (AMD EPYC).", "a search of outer waters by a learned potential (OrbMol-v2, with a cheap continuum), 9 runs (37 to 46 atoms): 264 to 783 s each on 32 vCPUs (AMD EPYC, Intel Xeon).", "relaxation with outer waters by B3LYP-D4 in C-PCM water, in PySCF, 14 runs (37 to 46 atoms): 219 to 1,057 s each on 16 vCPUs (AMD EPYC, Intel Xeon).", "a search of outer waters by a learned potential (OrbMol-v2, with a cheap continuum), with a closed-shell stand-in for the centre, 5 runs (43 to 46 atoms): 623 to 1,372 s each on 32 vCPUs (AMD EPYC, Intel Xeon).", "def2-TZVPD single points in PySCF, in three functionals in SMD water, 5 runs (43 to 46 atoms): 631 to 1,050 s each on 16 vCPUs (AMD EPYC, Intel Xeon).", "vibrations with outer waters by B3LYP-D4 in C-PCM water, in PySCF, 11 runs (37 to 46 atoms): 558 to 1,863 s each on 32 vCPUs (AMD EPYC, Intel Xeon).", "single point by B3LYP-D4 in C-PCM water, in PySCF (1 atoms): 10 s on 4 vCPUs (AMD EPYC).", "def2-TZVPD single points in PySCF, in three functionals in SMD water, 4 runs (37 atoms): 484 to 528 s each on 8 vCPUs (AMD EPYC).", "a search by a learned potential (OrbMol-v2, with a cheap continuum), with single points by B3LYP-D4 in C-PCM water in PySCF, 3 runs (8 to 10 atoms): 51 to 64 s each on 16 vCPUs (AMD EPYC).", "a search by a learned potential (OrbMol-v2, with a cheap continuum), with single points and forces by B3LYP-D4 in C-PCM water in PySCF, 3 runs (8 to 10 atoms): 53 to 81 s each on 16 vCPUs (AMD EPYC).", "a search by a learned potential (OrbMol-v2, with a cheap continuum and a closed-shell stand-in for the centre), with single points and forces by B3LYP-D4 in C-PCM water in PySCF, 3 runs (8 to 10 atoms): 61 to 122 s each on 16 vCPUs (AMD EPYC)."]}